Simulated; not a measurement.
{"formula": "PdSc3O6", "space_group": "R-3", "property": "electric field gradients and quadrupole couplings", "method": {"name": "r²SCAN", "program": "dft", "known_error": "In our tests on 74 crystals, none a known magnet or with a U, 83 quadrupole couplings lay typically 10% from the measured ones, but small ones can be far off, and in four salts with nearly degenerate d orbitals Fe's Mössbauer splittings were mostly 1.6 to 3 times too large."}, "notes": ["The gradients are for atoms at rest. Vzz is the tensor's principal value of largest size. A coupling is the size of eQVzz/h, for the isotope's tabulated quadrupole moment Q (Stone, IAEA, INDC(NDS)-0833, 2021). A site's number counts its element's sites in the structure's order.", "The gradients are those of the magnetic state, whose order, uneven filling of the orbitals or slight distortion can give a site a gradient or an asymmetry that the structure's symmetry forbids. Where it makes a site's atoms differ, the largest is given. An NQR line leaves out the hyperfine field of that order, which would split it.", "The remaining notes are on the crystal's structure and ground state.", "r²SCAN can choose the wrong magnetic order, or give one to a crystal that really has none."], "caution": "Some of these results are doubtful; see the notes after them.", "values": {"sites": {"Pd1": {"Vzz_1e21_V_per_m2": null}, "Pd2": {"Vzz_1e21_V_per_m2": null}, "Sc": {"Vzz_1e21_V_per_m2": 3.08, "asymmetry": 0.29, "Vzz_axis": "at 79° to its shortest bond (to O)", "isotope": "45Sc", "quadrupole_coupling_size_MHz": 16.4, "highest_NQR_line_MHz": 3.48}, "O1": {"Vzz_1e21_V_per_m2": 4.09, "asymmetry": 0.07, "isotope": "17O", "quadrupole_coupling_size_MHz": 2.53, "highest_NQR_line_MHz": 0.758}, "O2": {"Vzz_1e21_V_per_m2": 10.1, "asymmetry": 0.12, "isotope": "17O", "quadrupole_coupling_size_MHz": 6.26, "highest_NQR_line_MHz": 1.87}}}, "structure": {"cell": {"a": 8.926, "c": 10.375}, "sites": [["Pd", "3a", 0, 0, 0], ["Pd", "3b", 0, 0, 0.5], ["Sc", "18f", 0.0453, 0.2681, 0.2072], ["O", "18f", 0.0229, 0.2323, 0.4012], ["O", "18f", 0.0301, 0.1833, 0.8747]], "relaxed_in": "r²SCAN", "starting_structure": "a calculated one from the Alexandria database"}, "ground_state": {"method": "r²SCAN", "program": "dft", "energy_above_hull_meV_per_atom": 71, "magnetic_order": "antiferromagnetic"}, "notes_on_the_results": {"notes": ["In 10²¹ V/m², Vzz comes out as −0.38 (asymmetry 0.00) at Pd1 and −0.35 (asymmetry 0.00) at Pd2. That isn't given as a value, since it's what is left of large parts that cancel, on which our codes have disagreed.", "The remaining notes are on the crystal's structure and ground state.", "Without a U, the gap in r²SCAN of a compound with moments on an open d shell can be several times too narrow."]}, "run_times": {"this_property": ["r²SCAN single point with electric field gradients (40 atoms, 98 k-points, spin-polarised): 22 s on 16 vCPUs (AMD EPYC)."]}}